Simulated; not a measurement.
{"material": "amorphous SiO₂/largely crystalline HfO₂ with an oxide layer of 75% B and 25% Ce", "family": "dipole layers between amorphous silica and largely crystalline hafnia", "design": {"dopant": "B", "codopant": "Ce", "share": 25}, "added_cations_1e14_per_cm2": {"B": 5.44, "Ce": 1.81}, "method": "Learned potentials made this structure. NEP89 quenched the two films, and PET-MAD relaxed them, and then, with every mass set to 25 u, melted the middle of the stack at 5000 K, held it at 3200 K for 4.5 ps, cooled it to 1400 K in 9 ps and then to 100 K, and relaxed it. r²SCAN at 500 eV (PAW, Γ point, dipole correction) then relaxed it for up to 12 steps, towards 0.12 eV/Å. Atoms tagged 0 stayed where the potentials put them, and those tagged 2 moved as one body. The undoped stacks' and crystalline oxides' values were calculated beforehand in the DFT code, with the same PAW files. A threshold shift is the vacuum step of a blank, which is the same stack with a layer of HfO₂, less this stack's.", "check_against_measurements": "This method missed its check: for six elements, differences between mean shifts were 0.32 V off, where 0.25 was allowed and predicting no change gives 0.44. That supports a large change's direction, and not its size. The other quantities are unchecked. No measured shift was compared for B. No measured shift was compared for Ce.", "limits": "There is no silicon channel, gate metal or fixed charge, and the layer was put at the interface by hand. The potentials have no explicit long-range electrostatics. PET-MAD's energies favour large dipoles more than r²SCAN's do, so it probably exaggerates differences between layers. The slab's free faces can set its gap. The melt's height is fixed by an assumed volume for each oxide, which the added thickness mostly repeats.", "note": "This is one small glass. Its step scatters from glass to glass by 0.6 to 1.2 V, depending on the layer, so only the mean of many is a prediction. A state's shares are as the DFT code divides it among the atoms, and another division would give other shares.", "zero_of_the_shifts": "The blank only adds HfO₂ to HfO₂, which should shift nothing, yet its vacuum step lies 0.26 ± 0.05 V from that of the stack with no layer, for an unknown cause. So the zero of these shifts is unsure by about that much, and those from the blank were mostly more negative than the measured ones.", "threshold_shift_of_all_cells_V": {"mean": -0.508, "standard_error": 0.073, "cells": 122, "mean_from_the_stack_with_no_layer": -0.241}, "r2SCAN": {"vacuum_step_hafnia_less_silica_eV": -1.251, "slab_gap_eV": 1.659, "highest_filled_state_shares": {"O": 0.94, "Si": 0.0, "Hf": 0.03, "B": 0.02, "Ce": 0.01}, "lowest_empty_state_shares": {"O": 0.03, "Si": 0.0, "Hf": 0.0, "B": 0.0, "Ce": 0.97}, "threshold_shift_V": 0.253, "largest_force_left_eV_per_angstrom": 1.085, "dopants": {"B": {"effective_coordination_number": 2.98, "oxygen_bond_angstrom": 1.379, "share_of_its_oxygens_on_Si": 0.2, "share_of_its_oxygens_on_Hf": 0.47}, "Ce": {"effective_coordination_number": 3.82, "oxygen_bond_angstrom": 2.162, "share_of_its_oxygens_on_Si": 0.11, "share_of_its_oxygens_on_Hf": 0.56}}, "Si_O_Si_bridges": 44, "oxygens_on_one_Si": 8, "O_O_bonds": 0}, "structure_from_the_learned_potentials": {"cell_angstrom": [10.5, 10.5, 29.0], "elements": "O O Si Si Si Si O Si O O O Si O O O O O O O O Si Si Si Si O O O O O O O Si O O O O O O Si O Si O O O Si Si Si Si O O Si Si Si O O O Si O O O O O O Si Si Si O O O O O O Hf O O O Hf O Hf O O Hf Hf O Hf O O O O Hf O Hf Hf O O O O O O O O O O O O O O O O Hf O O Hf Hf O Hf O O O O Hf Hf Hf O Hf Hf Hf Hf O O O O O O Hf O O O O Hf Hf O O Hf B B O Ce B O O O Ce O O B B B O O O O O O O", "tags": "010000111110011101010010010000100010011011011011111011111011000100110000112111222221222122211122112221212111111212222112121212211211222112112121111111111111111111111", "positions_angstrom": [[1.488, 1.186, 6.983], [3.462, 1.414, 9.982], [5.208, 3.607, 6.327], [2.001, 6.512, 8.548], [0.108, 1.765, 7.677], [2.524, 10.424, 6.757], [9.002, 2.518, 10.998], [5.691, 9.332, 16.931], [0.287, 6.588, 14.418], [3.052, 0.212, 12.241], [5.366, 4.527, 12.818], [10.142, 4.735, 7.977], [2.964, 9.984, 8.276], [8.366, 8.156, 10.636], [4.456, 9.521, 10.28], [7.649, 4.392, 17.828], [0.076, 7.246, 5.184], [7.653, 4.628, 11.638], [6.92, 10.474, 6.196], [5.341, 9.612, 12.706], [5.449, 0.636, 6.53], [6.545, 5.991, 6.469], [3.705, 4.26, 12.97], [3.738, 6.014, 6.192], [5.057, 3.62, 7.943], [6.562, 6.923, 12.147], [7.717, 6.801, 5.713], [5.443, 2.107, 5.85], [2.614, 6.814, 5.359], [1.752, 9.341, 5.825], [2.33, 6.992, 10.032], [5.653, 4.68, 9.007], [9.348, 0.839, 7.168], [1.266, 7.563, 7.552], [4.987, 10.254, 15.823], [9.539, 5.99, 7.157], [3.376, 6.123, 7.777], [3.202, 8.102, 12.195], [8.203, 3.78, 10.312], [9.103, 8.836, 6.298], [3.998, 9.461, 11.851], [0.337, 1.892, 9.225], [10.342, 3.314, 7.197], [4.447, 8.841, 17.934], [6.183, 5.411, 11.733], [9.23, 7.217, 6.113], [2.705, 1.577, 11.45], [6.741, 10.37, 12.391], [5.219, 5.39, 10.387], [9.208, 4.52, 9.301], [10.217, 1.467, 10.635], [4.172, 0.146, 9.155], [2.343, 6.847, 11.651], [6.812, 3.572, 9.542], [9.099, 1.324, 14.153], [0.788, 6.871, 12.097], [7.958, 7.792, 12.173], [7.96, 9.428, 8.393], [9.587, 10.488, 10.4], [7.023, 10.4, 10.762], [6.523, 4.466, 5.901], [3.907, 4.44, 5.764], [3.986, 0.092, 6.01], [8.233, 9.643, 9.994], [1.427, 7.761, 5.935], [8.323, 10.082, 6.966], [3.282, 2.904, 12.168], [2.995, 5.485, 12.186], [5.176, 6.732, 6.002], [1.083, 5.178, 8.588], [6.45, 5.825, 8.119], [5.37, 0.556, 8.149], [7.594, 3.921, 19.708], [9.066, 6.863, 12.85], [7.522, 4.101, 21.994], [9.625, 9.707, 17.76], [4.499, 3.394, 16.047], [9.003, 2.457, 19.839], [7.522, 7.882, 23.373], [0.527, 6.635, 21.792], [4.022, 4.106, 22.004], [5.773, 5.217, 22.277], [4.02, 7.884, 23.379], [3.991, 6.645, 19.123], [5.772, 10.473, 22.286], [0.522, 4.106, 22.003], [9.272, 1.336, 23.766], [5.707, 4.547, 20.235], [2.271, 1.34, 23.773], [4.022, 2.636, 23.397], [5.772, 1.338, 23.764], [7.482, 6.265, 16.702], [0.406, 9.362, 19.367], [2.554, 2.769, 20.148], [2.272, 9.033, 23.81], [2.272, 3.785, 23.817], [7.138, 7.022, 18.607], [6.427, 2.061, 19.409], [9.268, 3.781, 23.815], [0.525, 9.36, 21.994], [4.014, 1.387, 21.81], [5.813, 9.23, 20.266], [2.271, 6.59, 23.757], [0.692, 0.832, 18.948], [7.521, 1.383, 21.808], [9.181, 5.15, 20.209], [2.055, 5.461, 19.984], [6.948, 10.066, 17.635], [4.288, 3.184, 17.998], [9.423, 3.86, 16.816], [9.586, 5.933, 17.316], [4.01, 6.636, 21.793], [8.051, 0.957, 18.772], [0.524, 7.883, 23.378], [5.774, 9.029, 23.805], [2.272, 10.479, 22.291], [7.522, 9.356, 21.987], [1.288, 7.77, 18.585], [0.372, 0.994, 15.598], [4.02, 9.36, 21.994], [0.653, 2.526, 19.764], [0.522, 2.636, 23.398], [4.494, 2.918, 19.848], [9.273, 6.586, 23.745], [0.158, 6.104, 19.0], [9.272, 5.216, 22.277], [2.272, 5.223, 22.282], [3.984, 8.53, 19.91], [8.902, 10.116, 20.147], [5.775, 3.782, 23.816], [8.7, 1.883, 17.129], [2.385, 9.688, 20.206], [5.77, 6.589, 23.744], [0.524, 1.388, 21.811], [7.522, 2.634, 23.394], [9.597, 7.721, 19.817], [0.302, 3.912, 18.317], [9.271, 9.026, 23.803], [5.437, 5.41, 16.44], [4.159, 6.827, 16.965], [9.274, 10.473, 22.286], [8.101, 4.82, 15.343], [7.52, 6.629, 21.79], [7.684, 8.155, 20.043], [2.148, 8.724, 15.573], [10.4, 6.75, 13.118], [6.771, 1.361, 12.933], [9.248, 10.153, 15.88], [2.88, 5.794, 18.947], [8.997, 7.778, 15.61], [6.219, 2.782, 15.322], [7.812, 9.223, 12.972], [7.637, 3.094, 13.959], [3.454, 4.229, 14.532], [0.717, 8.587, 15.586], [10.173, 1.882, 14.862], [3.716, 0.312, 15.668], [10.304, 7.545, 15.29], [3.6, 1.641, 15.673], [2.684, 5.512, 17.634], [2.603, 9.998, 15.519], [1.048, 1.608, 11.548], [2.945, 7.637, 15.646], [10.144, 3.242, 14.998], [6.086, 7.874, 16.291]]}, "structure_after_r2SCAN": {"cell_angstrom": [10.5, 10.5, 29.0], "elements": "O O Si Si Si Si O Si O O O Si O O O O O O O O Si Si Si Si O O O O O O O Si O O O O O O Si O Si O O O Si Si Si Si O O Si Si Si O O O Si O O O O O O Si Si Si O O O O O O Hf O O O Hf O Hf O O Hf Hf O Hf O O O O Hf O Hf Hf O O O O O O O O O O O O O O O O Hf O O Hf Hf O Hf O O O O Hf Hf Hf O Hf Hf Hf Hf O O O O O O Hf O O O O Hf Hf O O Hf B B O Ce B O O O Ce O O B B B O O O O O O O", "tags": "010000111110011101010010010000100010011011011011111011111011000100110000112111222221222122211122112221212111111212222112121212211211222112112121111111111111111111111", "positions_angstrom": [[1.488, 1.186, 6.983], [3.466, 1.399, 9.992], [5.208, 3.607, 6.327], [2.001, 6.512, 8.548], [0.108, 1.765, 7.677], [2.524, 10.424, 6.757], [8.994, 2.499, 10.983], [5.996, 9.27, 16.777], [0.463, 6.483, 14.299], [3.042, 0.148, 12.219], [5.366, 4.507, 12.793], [10.142, 4.735, 7.977], [2.964, 9.984, 8.276], [8.399, 8.116, 10.632], [4.448, 9.497, 10.262], [8.119, 4.204, 17.731], [0.076, 7.246, 5.184], [7.652, 4.624, 11.611], [6.92, 10.474, 6.196], [5.335, 9.5, 12.686], [5.449, 0.636, 6.53], [6.545, 5.991, 6.469], [3.706, 4.216, 12.974], [3.738, 6.014, 6.192], [5.057, 3.62, 7.943], [6.596, 6.893, 12.162], [7.717, 6.801, 5.713], [5.443, 2.107, 5.85], [2.614, 6.814, 5.359], [1.752, 9.341, 5.825], [2.382, 6.982, 10.013], [5.653, 4.68, 9.007], [9.348, 0.839, 7.168], [1.266, 7.563, 7.552], [5.134, 10.24, 15.824], [9.539, 5.99, 7.157], [3.376, 6.123, 7.777], [3.209, 8.037, 12.187], [8.206, 3.767, 10.305], [9.103, 8.836, 6.298], [3.99, 9.398, 11.831], [0.322, 1.873, 9.225], [10.342, 3.314, 7.197], [4.863, 8.688, 17.855], [6.183, 5.399, 11.722], [9.23, 7.217, 6.113], [2.71, 1.535, 11.464], [6.717, 10.286, 12.379], [5.226, 5.402, 10.378], [9.206, 4.515, 9.297], [10.216, 1.446, 10.64], [4.172, 0.146, 9.155], [2.356, 6.791, 11.623], [6.811, 3.564, 9.534], [9.108, 1.466, 14.082], [0.777, 6.827, 11.974], [7.994, 7.753, 12.171], [7.96, 9.428, 8.393], [9.584, 10.467, 10.408], [7.012, 10.33, 10.755], [6.523, 4.466, 5.901], [3.907, 4.44, 5.764], [3.986, 0.092, 6.01], [8.242, 9.607, 9.994], [1.427, 7.761, 5.935], [8.323, 10.082, 6.966], [3.316, 2.842, 12.187], [2.977, 5.414, 12.153], [5.176, 6.732, 6.002], [1.083, 5.178, 8.588], [6.45, 5.825, 8.119], [5.37, 0.556, 8.149], [8.084, 3.606, 19.565], [9.113, 6.859, 12.872], [8.034, 3.727, 21.865], [9.939, 9.558, 17.647], [4.445, 3.385, 16.15], [9.505, 2.133, 19.716], [8.035, 7.508, 23.244], [1.039, 6.261, 21.662], [4.534, 3.733, 21.874], [6.285, 4.844, 22.148], [4.532, 7.511, 23.25], [4.405, 6.406, 18.86], [6.285, 10.099, 22.157], [1.034, 3.732, 21.874], [9.784, 0.962, 23.637], [6.221, 4.254, 20.133], [2.783, 0.967, 23.644], [4.534, 2.263, 23.268], [6.284, 0.964, 23.634], [7.847, 6.047, 16.561], [0.871, 9.052, 19.138], [3.031, 2.451, 20.103], [2.784, 8.659, 23.681], [2.784, 3.411, 23.687], [7.588, 6.849, 18.432], [6.923, 1.743, 19.335], [9.781, 3.407, 23.686], [1.037, 8.986, 21.864], [4.527, 1.014, 21.681], [6.324, 8.927, 20.143], [2.783, 6.217, 23.628], [1.207, 0.536, 18.797], [8.033, 1.009, 21.679], [9.676, 4.827, 20.076], [2.556, 5.124, 19.682], [7.304, 9.994, 17.372], [4.796, 2.939, 18.041], [9.892, 3.617, 16.65], [10.095, 5.674, 17.123], [4.522, 6.262, 21.664], [8.562, 0.654, 18.664], [1.036, 7.509, 23.249], [6.286, 8.655, 23.676], [2.784, 10.105, 22.162], [8.034, 8.982, 21.858], [1.727, 7.461, 18.321], [0.569, 0.6, 14.958], [4.532, 8.986, 21.864], [1.154, 2.223, 19.629], [1.034, 2.262, 23.269], [5.009, 2.588, 19.851], [9.785, 6.212, 23.616], [0.623, 5.78, 18.824], [9.784, 4.843, 22.148], [2.784, 4.849, 22.153], [4.481, 8.218, 19.79], [9.397, 9.776, 20.036], [6.287, 3.409, 23.687], [9.178, 1.652, 17.018], [2.859, 9.316, 20.076], [6.282, 6.215, 23.615], [1.036, 1.014, 21.682], [8.034, 2.26, 23.265], [10.11, 7.408, 19.677], [0.776, 3.617, 18.172], [9.783, 8.652, 23.674], [5.857, 5.333, 16.268], [4.578, 6.759, 16.762], [9.786, 10.099, 22.157], [8.462, 4.542, 15.247], [8.033, 6.256, 21.66], [8.206, 7.824, 19.948], [2.359, 8.579, 15.678], [10.461, 6.699, 13.052], [6.698, 1.269, 12.916], [9.464, 10.006, 15.722], [3.408, 5.426, 18.67], [9.22, 7.573, 15.608], [6.122, 2.781, 15.274], [7.83, 9.184, 12.97], [7.516, 3.038, 13.901], [3.474, 4.187, 14.532], [0.944, 8.372, 15.638], [10.381, 1.754, 14.6], [3.826, 0.243, 15.852], [10.537, 7.352, 15.285], [3.632, 1.571, 15.882], [3.351, 5.061, 17.334], [2.744, 9.865, 15.863], [1.053, 1.589, 11.543], [3.221, 7.54, 15.573], [10.769, 3.028, 14.951], [6.384, 7.821, 16.099]]}, "run_times": ["melt and quench of 2 cells with the learned potential PET-MAD, 64 runs (165 atoms): 2,127 to 4,550 s each on 4 vCPUs (AMD EPYC, Intel Xeon).", "r²SCAN relaxation, 126 runs (165 atoms): 375 to 9,217 s each on 16 vCPUs (AMD EPYC, Intel Xeon).", "HSE06 single point, 3 runs (165 atoms): 893 to 955 s each on 16 vCPUs (Intel Xeon).", "r²SCAN relaxation, with no result as it passed its time limit: 21,604 s on 16 vCPUs (Intel Xeon)."]}